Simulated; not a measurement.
{"film": "amorphous InGaZnO₄ of low density (4.75 g/cm³)", "defect": "an oxygen vacancy", "method": "Plane-wave PAW DFT in VASP 6.6.1, with the potentials In_d, Ga_d_GW, Zn, O and H, at 450 eV, in a periodic amorphous cell of about 72 metal atoms, made self-consistent at the one k-point (¼, ¼, ¼). Each run begins with a rough one in PBEsol, which in a charged cell gives a BRMIX warning, as it starts from neutral atoms. Every run is a single point at a structure that r²SCAN relaxed in our DFT code, in a cell that a learned potential had quenched. A defect's structure is a minimum from a search about one site. It needn't be the lowest there, nor its charge the stable one. The cell has one defect for about 100 O, and a uniform background cancels any charge. Its O are matched to the perfect film's by the least movement, which also names any vacant site, and a distance from the defect is from the nearest of that site and its H. The O K edge is the absorption of X-rays by one O's 1s electron, in the dipole approximation, as the mean of three polarisations. The cell is made self-consistent, without spin, with a whole 1s electron or half of one taken from that O and from the cell, in the meta-GGA r²SCAN or LAK. With that density held, the empty levels are found at four special k-points. A line's energy is its level, plus the cost in total energy of the whole hole in the same functional, plus one constant for each method, which puts crystalline ZnO's highest peak at 537.6 eV, the median of seven published spectra, which span 1.1 eV. Lines are Gaussians, 1 eV wide at half height, and there are no vibrations or excitations of a second electron. Everything is for 528 to 548 eV. The edge is where the cross-section first reaches 0.25 Mb, the mean energy is weighted by it, and a peak is a maximum that stands out by 3% of the highest. An initial-state shift is the depth of r²SCAN's 1s level with no hole, less the mean in the perfect cell. For that, the levels of the half of the atoms that lie furthest from the defect are aligned with the perfect cell's. The O is the hydroxyl's, or at a vacancy the one within 4 Å whose level the vacancy changes most, up or down. It's compared with the O at the same site of the perfect film. A film's spectrum would be the mean over all its O. The initial-state shifts aren't corrected for the charged defect's periodic images or background. In, Ga and Zn count as bonded to O within 2.65, 2.35 and 2.5 Å, and to H within 2.45, 2.2 and 2.25, and H to O within 1.3.", "film's_making": "The film is modelled by 8 cubic, periodic and stoichiometric cells of 168 atoms, with no surface and no hydrogen of their own. A learned potential cooled each from a melt, at 10 K/ps from 1,900 to 700 K, in a swollen box that it then released, which left it less dense, with wider voids. r²SCAN relaxed the cells to zero pressure, though a cube keeps a shear stress of about 1 GPa, and aged them: it put a vacancy (neutral, and +2) or a proton at each O, or a hydride beside each metal atom, relaxed, undid that and relaxed again, and kept any form that was over 0.04 eV lower with no O–O or metal–metal bond. A wider search can still find lower ones. A sputtered or ALD film isn't made so, and its structure may differ.", "known_errors": "At three sites in r²SCAN with a whole hole, a 3×3×3 mesh in place of the four k-points changed the cross-section by 1% on average, and moved the edge and peaks by at most 0.1 eV, though a faint peak can come or go. No larger cell was tried, and no second code has repeated a spectrum.", "lab_check": "Six measured peaks of crystalline β-Ga₂O₃, In₂O₃ and Mg(OH)₂ were compared with our nearest ones. On the scale that we had fixed beforehand, from the highest peaks of ZnO and MgO, r²SCAN's with a whole hole were 1.0 eV off on average, or 30% of the peaks' spacing, which misses our bar of 15%. That matched different peaks of MgO, so after seeing the spectra we set the scale here on ZnO alone. On it the miss is 0.5 eV (15%) with a whole hole in either functional, which is no fresh test. Half a hole does as well on the oxides, but gives no separate first peak in the hydroxide. The heights weren't checked, and we found no measured spectrum of a film like these or of a defect.", "series": "O K edges: oxygen vacancies in amorphous InGaZnO₄ of low density (4.75 g/cm³)", "cell": {"name": "cell 3, site 135", "atoms_with_no_defect": "In24 Ga24 Zn24 O96", "side_Å": 13.65, "film's_density_g/cm³": 4.75}, "charge": "+2", "metals_about_the_vacant_site_in_the_perfect_film": "In2Ga", "atoms_within_4_Å_of_the_defect_or_described_below,_by_their_numbers_in_this_cell,_xyz_in_Å": "the vacant site: 0.00 0.00 0.00; O 159: -0.36 1.71 1.12; In 16: 1.40 1.72 0.14; Ga 45: 0.10 0.25 2.28; O 82: 0.44 1.77 -1.79; O 146: -0.30 -1.53 2.06; O 117: 1.93 0.43 1.89; Zn 56: -0.47 -2.75 0.55; O 128: 1.17 -2.87 -0.54; In 15: 0.63 0.26 -3.18; O 122: 3.19 1.12 -0.47; O 103: 0.05 -1.70 -3.34; O 137: -0.71 1.15 3.64", "about_this_form": ["The film doesn't go back once this defect is undone, so its changes include a lasting rearrangement."], "O": "atom 128", "is": "the most changed O within 4 Å", "neighbours_(and_how_many_O_each_metal_has)": "Ga at 1.84 Å (4 O), Zn at 1.98 Å (4 O), In at 2.11 Å (5 O)", "from_the_defect_Å": 3.14, "in_the_perfect_film": "Ga at 1.78 Å (4 O), Zn at 2.03 Å (4 O), In at 2.07 Å (4 O)", "moved_from_there_Å": 0.48, "initial-state_shift_in_r²SCAN_eV": 0.11, "of_which_the_change_from_the_perfect_film_eV": 0.72, "absorption_in_the_perfect_film": {"cross-section_in_Mb_at_every_0.5_eV_from_528_eV": {"r²SCAN, whole hole": "0.00 0.00 0.00 0.00 0.01 0.03 0.09 0.20 0.30 0.41 0.61 0.74 0.67 0.56 0.68 0.97 1.16 1.11 0.97 0.88 0.78 0.67 0.60 0.54 0.49 0.42 0.39 0.38 0.39 0.38 0.38 0.42 0.47 0.47 0.44 0.37 0.32 0.31 0.33 0.34 0.34", "r²SCAN, half a hole": "0.00 0.00 0.00 0.00 0.02 0.06 0.13 0.21 0.28 0.37 0.48 0.62 0.61 0.53 0.64 0.95 1.17 1.11 1.09 1.15 1.06 0.94 0.86 0.78 0.65 0.57 0.53 0.51 0.48 0.44 0.46 0.53 0.60 0.59 0.50 0.42 0.38 0.38 0.39 0.39 0.38", "LAK, whole hole": "0.00 0.00 0.00 0.00 0.01 0.04 0.10 0.21 0.30 0.42 0.60 0.69 0.64 0.64 0.78 0.98 1.07 1.03 0.92 0.84 0.74 0.65 0.57 0.51 0.46 0.40 0.38 0.38 0.38 0.37 0.36 0.41 0.46 0.47 0.43 0.36 0.32 0.31 0.33 0.34 0.34"}, "peaks_in_eV_(and_Mb)": {"r²SCAN, whole hole": "533.6 (0.75), 536.1 (1.17), 544.2 (0.48)", "r²SCAN, half a hole": "533.7 (0.64), 536.1 (1.18), 537.5 (1.15), 544.2 (0.61)", "LAK, whole hole": "533.5 (0.69), 536.0 (1.08), 544.2 (0.47)"}, "edge_eV": {"r²SCAN, whole hole": 531.72, "r²SCAN, half a hole": 531.79, "LAK, whole hole": 531.73}, "mean_energy_eV": {"r²SCAN, whole hole": 538.63, "r²SCAN, half a hole": 539.01, "LAK, whole hole": 538.6}}, "absorption_with_the_defect": {"cross-section_in_Mb_at_every_0.5_eV_from_528_eV": {"r²SCAN, whole hole": "0.00 0.00 0.00 0.00 0.00 0.01 0.05 0.15 0.31 0.47 0.72 0.95 0.89 0.79 0.87 0.98 0.98 0.94 0.87 0.72 0.64 0.70 0.66 0.57 0.52 0.49 0.47 0.46 0.41 0.37 0.34 0.31 0.31 0.28 0.28 0.29 0.30 0.31 0.33 0.33 0.32", "r²SCAN, half a hole": "0.00 0.00 0.00 0.00 0.01 0.03 0.09 0.19 0.27 0.38 0.61 0.75 0.75 0.82 0.97 1.06 1.06 1.07 1.01 0.86 0.89 0.96 0.90 0.81 0.73 0.67 0.65 0.60 0.55 0.48 0.42 0.40 0.37 0.35 0.35 0.35 0.35 0.37 0.37 0.35 0.35", "LAK, whole hole": "0.00 0.00 0.00 0.00 0.00 0.01 0.06 0.16 0.32 0.53 0.78 0.90 0.83 0.77 0.87 0.99 0.96 0.89 0.81 0.69 0.68 0.70 0.61 0.53 0.49 0.46 0.44 0.43 0.40 0.37 0.33 0.30 0.29 0.27 0.28 0.30 0.31 0.32 0.33 0.32 0.32"}, "peaks_in_eV_(and_Mb)": {"r²SCAN, whole hole": "533.6 (0.96), 535.7 (0.99), 538.6 (0.70)", "r²SCAN, half a hole": "536.5 (1.07), 538.4 (0.96)", "LAK, whole hole": "533.5 (0.90), 535.6 (1.00), 538.3 (0.70)"}, "edge_eV": {"r²SCAN, whole hole": 531.83, "r²SCAN, half a hole": 531.89, "LAK, whole hole": 531.79}, "mean_energy_eV": {"r²SCAN, whole hole": 538.28, "r²SCAN, half a hole": 538.65, "LAK, whole hole": 538.23}}, "change_from_the_perfect_film_eV": {"edge": {"r²SCAN, whole hole": 0.11, "r²SCAN, half a hole": 0.1, "LAK, whole hole": 0.06}, "mean energy": {"r²SCAN, whole hole": -0.35, "r²SCAN, half a hole": -0.36, "LAK, whole hole": -0.37}}, "run_times": ["r²SCAN ground state, with core levels and field gradients, in VASP, 2 runs (167 to 168 atoms): 562 to 928 s each on 16 vCPUs (Intel Xeon).", "r²SCAN single point with a core hole, and its absorption at that density, in VASP, 2 runs (167 to 168 atoms): 2,453 to 2,896 s each on 16 vCPUs (AMD EPYC, Intel Xeon).", "r²SCAN single point with half a core hole, and its absorption at that density, in VASP, 2 runs (167 to 168 atoms): 3,499 to 3,909 s each on 16 vCPUs (AMD EPYC).", "LAK single point with a core hole, and its absorption at that density, in VASP, 2 runs (167 to 168 atoms): 2,554 to 3,219 s each on 16 vCPUs (AMD EPYC, Intel Xeon).", "LAK ground state, with core levels and field gradients, in VASP, 2 runs (167 to 168 atoms): 839 to 1,086 s each on 16 vCPUs (AMD EPYC, Intel Xeon)."]}